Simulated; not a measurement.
{"formula": "Zr2V3Mo", "space_group": "R-3m", "property": "Bader charges", "method": {"name": "r²SCAN, with Bader's analysis of the density", "program": "our DFT code", "known_error": "In our tests on over 100 crystals, our DFT code's and VASP's mean charges of an element differed by 0.01 e in the median, and by about 0.3 e at most, in perchlorates, where our DFT code's match a calculation with all the electrons."}, "notes": ["A Bader charge is not an oxidation state: in a salt it's usually smaller, and in an alloy it also counts how the atoms share the space.", "Our own script averages the atoms' charges, and gives any maximum of the density on a bond between two like atoms of a non-metal or metalloid to those atoms.", "Electrons between the atoms, as in an electride, count as an atom's unless the density has a maximum there."], "caution": "The crystal's structure or ground state is in some doubt; see the notes after the results.", "values": {"mean_charges_e": {"Zr": 1.1, "V": -0.19, "Mo": -1.64}, "mean_basin_volumes_Å3": {"Zr": 16.0, "V": 15.6, "Mo": 23.1}}, "structure": {"cell": {"a": 5.368, "c": 12.264}, "sites": [["Zr", "6c", 0, 0, 0.3743], ["V", "9d", 0.5, 0, 0.5], ["Mo", "3a", 0, 0, 0]], "relaxed_in": "r²SCAN", "starting_structure": "a calculated one from the Alexandria database"}, "ground_state": {"method": "r²SCAN", "program": "our DFT code", "energy_above_hull_meV_per_atom": 15, "magnetic_order": "ferrimagnetic"}, "notes_on_the_results": {"notes": ["The remaining notes are on the crystal's structure and ground state.", "DFT often gives a metal weak moments that the real one lacks, so this one's may not be real."]}, "run_times": {"this_property": ["Our DFT code, r²SCAN single point with Bader charges (6 atoms, 810 k-points, spin-polarised): 33 s on 16 vCPUs (AMD EPYC)."]}}